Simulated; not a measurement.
{"formula": "LaCuSi2", "space_group": "Cmcm", "property": "relaxed structure and formation energy", "method": {"name": "r²SCAN", "program": "dft", "known_error": "On alloys and other crystals with few anions or none in our tests, it missed measured formation enthalpies by 0.05 eV per atom and volumes by 1.5% on average. Its competing phases and elements may have used any of our builds. Put on one zero, their energies agreed within 0.13 meV per atom in nine of ten, but about one magnetic run in fifty ended in another state."}, "notes": ["A learned potential took the relaxation's first steps, and DFT finished it. No distortion of lower symmetry was looked for, except any that an order of spins or orbitals brings, so the crystal may be unstable against one.", "The hull is built from a list of measured and predicted phases of these elements, in the same method. Most of those were relaxed by a learned potential and then loosely by DFT, which in a few left the potential's cell as it was.", "In our tests the cohesive energies of 22 transition metals missed by 0.4 eV per atom on average, and a compound carries its elements' errors in proportion.", "The states at the Fermi level are averaged over about 0.1 eV.", "A label such as Si1 counts that element's sites, in the structure's order.", "The formation energy is relative to double hcp La, fcc Cu and diamond Si."], "values": {"formation_energy_eV_per_atom": -0.647, "energy_above_hull_meV_per_atom": 15, "cohesive_energy_eV_per_atom": 4.94, "band_gap_eV": 0.0, "states_at_fermi_level_per_eV_per_atom": 0.26, "unenhanced_sommerfeld_coefficient_mJ_per_K2_per_mol_of_atoms": 0.61, "density_g_per_cm3": 5.73, "volume_Å3_per_atom": 18.74, "magnetic_order": "none", "dimensions_of_bonding": 3, "is_polar": false, "nearest_neighbours_Å": {"Cu–Si": 2.39, "La–Si": 3.18}, "neighbours": {"La": "10 Si (6 at 3.18, 2 at 3.24 and 2 at 3.30 Å) and 4 Cu at 3.22 Å", "Cu": "5 Si (1 at 2.39, 2 at 2.40 and 2 at 2.46 Å) and 4 La at 3.22 Å", "Si1": "1 Cu at 2.39 Å, 2 Si at 2.41 Å and 6 La (4 at 3.18 and 2 at 3.24 Å)", "Si2": "4 Cu (2 at 2.40 and 2 at 2.46 Å), 4 Si at 2.97 Å and 4 La (2 at 3.18 and 2 at 3.30 Å)"}, "shortest_distances_of_other_pairs_Å": {"Cu–Cu": 3.85}, "lowest_mixture_of_other_formulas": [{"formula": "La2CuSi3", "space_group": "Fmmm", "share_of_atoms": 0.5, "formation_energy_eV_per_atom": -0.811, "structure_is_from": "Alexandria"}, {"formula": "LaCu2Si2", "space_group": "I4/mmm", "share_of_atoms": 0.417, "formation_energy_eV_per_atom": -0.615, "structure_is_from": "the Materials Project"}, {"formula": "Si", "share_of_atoms": 0.083}], "energy_above_that_mixture_meV_per_atom": 15}, "structure": {"cell": {"a": 4.303, "b": 17.025, "c": 4.093}, "sites": [["La", "4c", 0, 0.105, 0.25], ["Cu", "4c", 0, 0.322, 0.25], ["Si", "4c", 0, 0.4624, 0.25], ["Si", "4c", 0, 0.7517, 0.25]], "relaxed_in": "r²SCAN", "before_relaxation": {"source": "a calculated one from the Open Quantum Materials Database", "space_group": "Cmcm", "cell": {"a": 4.284, "b": 16.988, "c": 4.107}, "sites": [["La", "4c", 0, 0.105, 0.25], ["Cu", "4c", 0, 0.3222, 0.25], ["Si", "4c", 0, 0.4628, 0.25], ["Si", "4c", 0, 0.7517, 0.25]]}}, "notes_on_the_results": {"notes": ["Another structure of this formula, one built by analogy with a form of EuCuSi₂, in space group Cmcm too but with its atoms arranged differently, lies 11 meV per atom below the crystal. That structure has a formation energy of −0.658 eV per atom and 18.7 Å³ per atom, and is listed with 8 atoms in its primitive cell. On its own mesh of k-points, that structure's gap is zero in r²SCAN.", "The relaxed crystal is itself among the listed phases, one built by analogy with a form of LaCuGe₂.", "No lower state came from starting with parallel spins.", "Its electrons could fill whole bands, but these overlap the next by at least 0.72 eV."]}, "run_times": {"relaxation_and_ground_state": ["The learned potential PET-MAD, first guess at the structure, which DFT may not use (8 atoms): 9 s on 4 vCPUs (AMD EPYC).", "r²SCAN single point, 5 runs (8 atoms): from 7 s (192 k-points, light settings) to 19 s (576 k-points) on 4 vCPUs (AMD EPYC), summing to 61 s.", "r²SCAN relaxation, 2 runs (8 atoms): 9 s (280 k-points, 6 steps) and 11 s (576 k-points, 4 steps) on 16 vCPUs (AMD EPYC).", "r²SCAN single point with band energies (8 atoms, 270 k-points, bands at 254 k-points): 8 s on 16 vCPUs (AMD EPYC).", "Together these used 12 vCPU-minutes."]}}